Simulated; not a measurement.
{"formula": "BaGa2O4", "space_group": "Cmc2_1", "property": "refractive index and optical absorption", "method": {"name": "r²SCAN by independent particles, moved to HSE06's gap, without excitons, local fields, phonons or spin–orbit coupling", "program": "dft", "known_error": "In our tests on 54 crystals with direct gaps over 1.2 eV, it missed the refractive index measured below the gap by 3% on average, while Abbe numbers were about a quarter too high, and absorption near the edge was often only half the measured."}, "notes": ["The remaining notes are on the crystal's structure and ground state.", "The gap in r²SCAN is typically 20 to 30% too narrow, by our tests."], "structure": {"cell": {"a": 8.51, "b": 18.835, "c": 5.336}, "sites": [["Ba", "4a", 0, 0.1195, 0], ["Ba", "4a", 0, 0.37, 0.4641], ["Ga", "8b", 0.2042, 0.2102, 0.4728], ["Ga", "8b", 0.216, 0.0442, 0.4936], ["O", "4a", 0, 0.0526, 0.4846], ["O", "4a", 0, 0.2205, 0.3655], ["O", "8b", 0.21, 0.3732, 0.8516], ["O", "8b", 0.2116, 0.2107, 0.818], ["O", "8b", 0.2244, 0.4635, 0.3241]], "relaxed_in": "r²SCAN", "starting_structure": "a guess, made by putting other elements into another crystal's structure, and relaxing or resizing it with learned potentials"}, "values": {"refractive_index_at_long_wavelengths": 1.77, "electronic_permittivity": 3.14, "refractive_index_at_589_nm": 1.8, "refractive_index_at_589_nm_by_polarisation": {"along a": 1.79, "along b": 1.81, "along c": 1.8}, "birefringence_at_long_wavelengths": 0.02, "birefringence_at_589_nm": 0.021, "abbe_number": 43, "onset_of_direct_absorption_at_1_per_μm_eV": 4.96, "onset_above_band_gap_eV": 0.03, "onset_of_direct_absorption_at_10_per_μm_eV": 5.61, "direct_absorption_at_589_nm_per_μm": 0, "efficiency_of_an_ideal_solar_cell_0.5_μm_thick_by_direct_absorption_percent": 0.0}, "ground_state": {"method": "r²SCAN", "program": "dft", "energy_above_hull_meV_per_atom": 0, "magnetic_order": "none"}, "notes_on_the_results": {"notes": ["Every transition is moved up by 1.07 eV, which makes the least direct gap 4.93 eV, as in HSE06. That is also its band gap.", "The transition across r²SCAN's least direct gap, at Γ, is allowed: its Kane energy 2|p|²/m is 3.21 eV, as a mean over polarisations (5.3 along a, 4.3 along b and 0.00 along c). That is summed over the 2 transitions within about 0.03 eV of the lowest. Another strong transition lies only 0.08 eV higher, and isn't counted.", "The polarisations' onsets lie close together: their spread, from where one reaches 1 per μm to where all do, is 0.07 eV.", "Up to 12 eV, the mean ε₂, smoothed, has peaks of 3.1 at 8.5 eV and 3.1 at 9.8 eV.", "The onsets share the error of HSE06's gap. In our tests on crystals other than halides to which it gave 4 to 6 eV, HSE06 missed 14 measured band gaps by 0.4 eV on average, nearly always too narrow, and 28 edges of absorption by as much, either way."]}, "run_times": {"this_property": ["HSE06 single point with band energies (28 atoms, 12 k-points, bands at 3 k-points): 2.2 min on 16 vCPUs (AMD EPYC).", "r²SCAN single point with independent-particle optics, 2 runs (28 atoms, 48 k-points): 59 s (1 k-point for the optics, 70 empty bands) and 19 min (109 empty bands) on 4 vCPUs (AMD EPYC).", "Together these used 1.9 vCPU-hours."]}}